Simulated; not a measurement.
{"formula": "BiPdTe", "space_group": "P2_13", "property": "surface energy and work function", "of": {"face": "(1 0 0)", "termination": "BiTe, with 2 Pd at 0.86 Å beneath it as cut"}, "method": {"name": "r²SCAN+rVV10 on a slab", "program": "dft", "known_error": "In our r²SCAN tests, work functions were 0.2 eV too low on average and up to 0.7 (37 faces of 16 crystals), and five elements' mean surface energies within 21% of measurement; compounds' are untested."}, "notes": ["The surface stress is rough: in our test on one face of a metal, it went from 0.8 to 1.9 N/m with the mesh and the thickness.", "The cut breaks 4.5 Bi–Pd (2.78 Å) and 4.5 Pd–Te (2.75 Å) bonds per nm², besides 17.9 Bi–Te (3.69 to 3.75 Å) contacts, for the two new faces together.", "The slab is bare and stoichiometric. A learned potential (PET-OMat) chose its cut and starting positions, from which r²SCAN+rVV10 relaxed it. A reconstruction may have been missed, and no other thickness was tried.", "The values leave out spin–orbit coupling."], "values": {"surface_energy_J_per_m2": 0.65, "work_function_eV": 4.53, "tensile_surface_stress_averaged_over_directions_N_per_m": 0.9, "outer_atoms_move_out_from_slab_middle_A": {"Te": 0.0, "Bi": -0.06}}, "structure": {"cell": {"a": 6.688}, "sites": [["Bi", "4a", 0.3688, 0.3688, 0.3688], ["Pd", "4a", 0.0038, 0.0038, 0.0038], ["Te", "4a", 0.626, 0.626, 0.626]], "relaxed_in": "r²SCAN+rVV10", "starting_structure": "a calculated one from the Materials Project", "slab": {"atoms": 24, "thickness_A": 13.4, "surface_cell": {"a": 6.69, "b": 6.69, "gamma": 90.0}}}, "ground_state": {"method": "r²SCAN+rVV10", "program": "dft", "energy_above_hull_meV_per_atom": 0, "magnetic_order": "none"}, "run_times": {"this_property": ["The learned potential PET-OMat, first guess at the structure, which DFT may not use (12 atoms): 11 s on 4 vCPUs (AMD EPYC).", "The learned potential PET-OMat, screening and relaxations of candidate slabs, 3 runs (at most 112 atoms): from 1.9 min (1 face) to 5.0 min (7 faces) on 16 vCPUs (AMD EPYC), summing to 9.1 min.", "r²SCAN+rVV10 relaxation in a fixed cell, 7 runs (cell with vacuum): from 47 s (36 atoms, 16 k-points, 5 steps) to 7.6 min (72 atoms, 12 k-points, 8 steps) on 16 vCPUs (AMD EPYC), summing to 22 min.", "r²SCAN+rVV10 single point, 11 runs: from 32 s (12 atoms, 810 k-points) to 4.9 min (72 atoms, 24 k-points, cell with vacuum) on 16 vCPUs (AMD EPYC), summing to 21 min.", "Together these used 14 vCPU-hours.", "These runs were for 7 cuts of its faces together."]}}